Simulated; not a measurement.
{"formula": "Y2Mg3Cu2", "space_group": "C2/m", "property": "relaxed structure and formation energy", "method": {"name": "r²SCAN", "program": "dft", "known_error": "On alloys and other crystals with few anions or none in our tests, it missed measured formation enthalpies by 0.05 eV per atom and volumes by 1.5% on average. Its competing phases and elements may have used any of our builds. Put on one zero, their energies agreed within 0.13 meV per atom in nine of ten, but about one magnetic run in fifty ended in another state."}, "notes": ["A learned potential took the relaxation's first steps, and DFT finished it. No distortion of lower symmetry was looked for, except any that an order of spins or orbitals brings, so the crystal may be unstable against one.", "The hull is built from a list of measured and predicted phases of these elements, in the same method. Most of those were relaxed by a learned potential and then loosely by DFT, which in a few left the potential's cell as it was.", "In our tests the cohesive energies of 22 transition metals missed by 0.4 eV per atom on average, and a compound carries its elements' errors in proportion.", "The states at the Fermi level are averaged over about 0.1 eV.", "A label such as Mg1 counts that element's sites, in the structure's order.", "The formation energy is relative to hcp Y (ferromagnetic in r²SCAN, unlike the real metal; the moments lower that metal by about 40 meV per Y atom), hcp Mg and fcc Cu.", "Our list of phases has no other structure of this formula, so none was compared."], "values": {"formation_energy_eV_per_atom": -0.164, "energy_above_hull_meV_per_atom": 21, "cohesive_energy_eV_per_atom": 3.19, "band_gap_eV": 0.0, "states_at_fermi_level_per_eV_per_atom": 0.65, "unenhanced_sommerfeld_coefficient_mJ_per_K2_per_mol_of_atoms": 1.53, "density_g_per_cm3": 4.1, "volume_Å3_per_atom": 21.84, "magnetic_order": "none", "dimensions_of_bonding": 3, "is_polar": false, "nearest_neighbours_Å": {"Cu–Cu": 2.49, "Mg–Cu": 2.73, "Y–Cu": 2.95}, "neighbours": {"Y": "5 Cu (2 at 2.95, 1 at 2.98 and 2 at 2.99 Å), 7 Mg at 3.35 to 3.80 Å and 3 Y (1 at 3.52 and 2 at 3.67 Å)", "Mg1": "2 Cu at 2.86 Å, 6 Mg (4 at 3.03 and 2 at 3.30 Å) and 4 Y at 3.48 Å [distorted cuboctahedron]", "Mg2": "2 Cu at 2.73 Å (97° apart), 5 Mg (2 at 3.03, 2 at 3.13 and 1 at 3.30 Å) and 5 Y at 3.35 to 3.80 Å", "Cu": "1 Cu at 2.49 Å, 3 Mg (2 at 2.73 and 1 at 2.86 Å) and 5 Y (2 at 2.95, 1 at 2.98 and 2 at 2.99 Å)"}, "lowest_mixture_of_other_formulas": [{"formula": "Y5Mg13Cu5", "space_group": "Cmcm", "share_of_atoms": 0.626, "formation_energy_eV_per_atom": -0.157, "structure_is_from": "the Materials Project"}, {"formula": "Y2MgCu2", "space_group": "P4/mbm", "share_of_atoms": 0.374, "formation_energy_eV_per_atom": -0.232, "structure_is_from": "the Materials Project"}], "energy_above_that_mixture_meV_per_atom": 21}, "structure": {"cell": {"a": 10.234, "b": 4.083, "c": 7.367, "beta": 96.68}, "sites": [["Y", "4i", 0.3717, 0, 0.6401], ["Mg", "2a", 0, 0, 0], ["Mg", "4i", 0.3176, 0, 0.1422], ["Cu", "4i", 0.0804, 0, 0.6407]], "relaxed_in": "r²SCAN", "before_relaxation": {"source": "a calculated one from the Alexandria database", "space_group": "C2/m", "cell": {"a": 10.534, "b": 3.932, "c": 7.528, "beta": 96.99}, "sites": [["Y", "4i", 0.3738, 0, 0.6393], ["Mg", "2a", 0, 0, 0], ["Mg", "4i", 0.3147, 0, 0.1417], ["Cu", "4i", 0.0825, 0, 0.6401]]}}, "notes_on_the_results": {"notes": ["No lower state came from starting with parallel or opposed spins."]}, "run_times": {"relaxation_and_ground_state": ["The learned potential PET-MAD, first guess at the structure, which DFT may not use (7 atoms): 10 s on 4 vCPUs (Intel Xeon).", "r²SCAN single point, 11 runs (7 atoms): from 8 s (225 k-points, light settings) to 24 s (225 k-points, spin-polarised, light settings) on 4 vCPUs (AMD EPYC), summing to 2.6 min.", "r²SCAN single point, 4 runs (14 atoms, 120 k-points, spin-polarised, light settings): 10 to 16 s each on 16 vCPUs (AMD EPYC), summing to 51 s.", "r²SCAN relaxation (7 atoms, 240 k-points, 9 steps): 17 s on 16 vCPUs (AMD EPYC).", "r²SCAN single point with band energies (7 atoms, 300 k-points, bands at 424 k-points): 13 s on 16 vCPUs (AMD EPYC).", "Together these used 33 vCPU-minutes."]}}